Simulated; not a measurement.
{"material": "amorphous C₄₁Si₃₉N₁₃O₇ at 2.547 g/cm³", "nominal_atomic_percent": {"C": 41.0, "N": 13.0, "O": 7.0, "Si": 39.0}, "how_its_cells_were_made": "Learned potentials (NEPs) cooled 6 melts of about 100 atoms (starting temperature 3900 to 4600 K) at 8.6 to 40 K/ps, at the stated density. Of several coolings of each, the amorphous one of lowest energy was annealed by the learned potential PET-MAD. The amorphous ones were 6 from NEP89. VASP, in r²SCAN+rVV10 without spin, then relaxed each glass's atoms at 0 K. Springs hindered gas molecules from forming while it was hot, and O from bonding to C or H. The density is an input. So fast a quench leaves far more dangling bonds than a real film has, and the composition may really crystallise or unmix.", "cell": "Number 2 of 6. One cell's values scatter about the glass's.", "atoms_in_the_cell": {"C": 42, "N": 14, "O": 7, "Si": 40}, "structure": {"method": "A learned potential's quench, last relaxed in r²SCAN+rVV10 by our DFT code.", "cubic_cell_side_angstrom": 10.807, "positions_angstrom": {"C": [[9.26, 9.71, 9.81], [1.76, 9.29, 3.81], [4.89, 1.03, 9.08], [0.84, 1.56, 6.03], [10.15, 1.58, 8.9], [10.47, 7.04, 10.41], [8.7, 6.68, 3.01], [5.82, 8.61, 1.41], [0.35, 9.88, 7.37], [2.61, 3.25, 1.46], [7.5, 0.71, 10.6], [0.44, 0.11, 1.8], [10.36, 7.42, 8.9], [3.99, 2.24, 9.34], [3.36, 2.85, 2.51], [1.39, 8.2, 4.8], [8.16, 9.15, 10.61], [10.31, 0.93, 1.24], [1.36, 6.87, 3.93], [8.77, 8.63, 6.43], [2.67, 9.22, 2.73], [9.11, 6.44, 4.35], [0.57, 1.52, 4.53], [5.56, 4.45, 3.92], [6.48, 3.58, 4.24], [0.75, 7.78, 0.39], [9.32, 7.15, 0.66], [8.12, 7.95, 0.55], [3.28, 0.47, 0.71], [7.04, 7.79, 1.54], [7.32, 2.67, 4.64], [3.93, 3.33, 8.54], [10.46, 4.4, 8.58], [0.16, 2.76, 3.97], [0.39, 3.95, 4.73], [7.32, 6.94, 2.65], [9.67, 6.72, 1.94], [1.05, 3.8, 8.06], [7.12, 10.08, 10.77], [5.88, 9.7, 0.52], [1.94, 4.7, 8.85], [3.24, 4.5, 9.1]], "N": [[6.34, 6.95, 5.37], [4.43, 6.9, 3.27], [1.39, 8.78, 10.64], [5.6, 2.0, 6.63], [8.41, 5.89, 7.11], [5.65, 4.86, 6.93], [3.25, 3.43, 5.73], [2.32, 7.88, 7.96], [0.43, 6.33, 6.42], [7.84, 3.17, 7.76], [9.96, 9.97, 4.54], [8.56, 0.78, 6.48], [7.21, 10.6, 4.27], [3.46, 6.47, 5.81]], "O": [[3.91, 9.39, 9.33], [3.91, 7.01, 10.17], [6.97, 5.21, 9.29], [4.73, 0.63, 3.55], [5.06, 10.26, 6.0], [5.18, 4.84, 0.39], [5.02, 7.43, 7.79]], "Si": [[8.43, 3.53, 0.81], [4.37, 1.33, 2.1], [2.69, 2.07, 10.73], [1.17, 2.02, 8.92], [7.72, 1.3, 3.43], [0.47, 10.72, 3.68], [0.97, 8.64, 8.74], [9.17, 3.13, 9.01], [0.55, 5.25, 10.06], [2.0, 7.21, 6.39], [4.63, 3.44, 6.83], [9.43, 0.61, 10.32], [5.48, 10.2, 4.36], [10.19, 0.84, 7.18], [6.78, 1.73, 1.34], [7.38, 2.11, 6.43], [9.41, 8.92, 8.23], [4.63, 0.62, 7.12], [10.08, 6.0, 7.7], [5.99, 6.3, 3.75], [3.83, 7.87, 8.8], [1.44, 3.35, 6.17], [1.86, 4.95, 1.15], [8.47, 10.2, 5.39], [1.98, 10.06, 1.22], [3.77, 5.45, 10.6], [10.79, 5.74, 4.76], [9.72, 2.25, 2.52], [5.08, 6.46, 6.47], [0.74, 6.77, 2.14], [6.55, 4.23, 10.54], [6.45, 1.94, 9.66], [7.2, 4.82, 7.71], [3.69, 3.93, 4.05], [4.5, 8.55, 2.82], [8.06, 6.98, 5.77], [3.1, 6.15, 4.09], [4.51, 10.51, 10.36], [10.58, 8.84, 5.69], [1.96, 0.55, 7.17]]}}, "density": {"method": "It's an input.", "g_per_cm3": 2.55}, "pressure": {"method": "The static pressure at that density, in r²SCAN+rVV10 by our DFT code.", "known_error": "It was within 1.5 GPa of VASP's in 19 films. It depends on the quench, and isn't a prediction of a deposited film's stress.", "gpa": -4.9}, "thermal_conductivity": {"method": "Calculated by the harmonic theory of Allen and Feldman, in r²SCAN+rVV10 without spin, by our plane-wave PAW DFT code. That relaxed the cell's atoms again at its volume, to 0.003 eV/Å, and found its force constants by perturbation theory, at 500 eV and the k-point (¼, ¼, ¼). They were interpolated to 4×4×4 wavevectors. The long-ranged forces of the Born charges are left out in this cell, where the filled and empty levels at that k-point, which may be a defect's, lie within 0.5 eV, and the levels there are smeared by 0.05 eV. A mode's diffusivity sums its couplings to the others by the heat flux, and we gave that sum's delta function a Gaussian's standard deviation of 1.7 meV, which is four spacings of the lower half of the modes. The modes have Bose–Einstein statistics, and the structure is frozen at every temperature. Anharmonicity, the long free paths of sound waves, any electrons' heat and a film's interfaces are left out.", "known_error": "It failed its check, and can read far too low. For 17 films of silicon nitride, silicon and carbon at room temperature, it gave a median 0.7 of the measured value, and 0.4 to 1.0 for eight in ten. It told them apart no better than one constant does. Hydrogenated silicon came out at a third of the measured value, and a bulk diamond-like carbon at under a tenth. Three carbon films read 0.8 to 1.5 at room temperature, and 0.4 to 0.9 at 100 K.", "cautions": ["Some of these results are doubtful; see the notes after them."], "at_300_k_w_per_m_k": 1.07, "along_x_y_and_z_at_300_k_w_per_m_k": [1.15, 0.969, 1.1], "by_temperature_w_per_m_k": {"100 K": 0.441, "150 K": 0.689, "200 K": 0.866, "250 K": 0.988, "300 K": 1.07, "400 K": 1.18, "500 K": 1.23, "600 K": 1.27}, "notes_on_the_results": {"cautions": ["In this cell, halving or doubling the Gaussian changes the value at 100 K by 17%."]}}, "run_times": ["r²SCAN+rVV10 relaxation, perturbation theory and Allen–Feldman sums in our DFT code (103 atoms): 561 s on 16 vCPUs (AMD EPYC)."]}